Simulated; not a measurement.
{"formula": "Pb3(PO4)2", "space_group": "R-3m", "property": "refractive index and optical absorption", "method": {"name": "r²SCAN+rVV10 by independent particles, moved to HSE06's gap, without excitons, local fields, phonons or spin–orbit coupling", "program": "dft", "known_error": "In our tests on 54 crystals with direct gaps over 1.2 eV, it missed the refractive index measured below the gap by 3% on average, while Abbe numbers were about a quarter too high, and absorption near the edge was often only half the measured."}, "notes": ["If p, d or f levels of Pb form a band edge, spin–orbit coupling mixes them, which can brighten a weak or forbidden transition, though not one that parity forbids.", "The onsets share the error of HSE06's gap. In our tests on 56 compounds of Tl, Pb or Bi, HSE06 without spin–orbit coupling missed the measured gap by 0.5 eV on average, and was usually too wide.", "Coordinates of k are in the reciprocal axes of the conventional cell.", "The remaining notes are on the crystal's structure and ground state.", "The gap in r²SCAN+rVV10 is typically 20 to 30% too narrow, by our tests.", "With spin–orbit coupling a gap in r²SCAN+rVV10 is usually too narrow, so it needn't be nearer the real one than the gap without."], "caution": "Some of these results are doubtful; see the notes after them.", "structure": {"cell": {"a": 5.454, "c": 20.163}, "sites": [["Pb", "3a", 0, 0, 0], ["Pb", "6c", 0, 0, 0.2111], ["P", "6c", 0, 0, 0.4042], ["O", "6c", 0, 0, 0.3279], ["O", "18h", 0.1542, 0.8458, 0.5698]], "relaxed_in": "r²SCAN+rVV10", "starting_structure": "a calculated one from the Materials Project"}, "values": {"refractive_index_at_long_wavelengths": 2.06, "electronic_permittivity": 4.24, "refractive_index_at_589_nm": 2.11, "refractive_index_at_589_nm_by_polarisation": {"across c": 2.12, "along c": 2.09}, "birefringence_at_long_wavelengths": 0.022, "birefringence_at_589_nm": 0.027, "abbe_number": 32, "onset_of_direct_absorption_at_1_per_μm_eV": 4.79, "onset_above_band_gap_eV": 0.19, "onset_of_direct_absorption_at_10_per_μm_eV": 5.54, "direct_absorption_at_589_nm_per_μm": 0, "efficiency_of_an_ideal_solar_cell_0.5_μm_thick_by_direct_absorption_percent": 0.0}, "measured": ["Measured on Pb3(PO4)2 (C2/c): refractive index 1.97.", "Measured on Pb3(PO4)2 (hexagonal): refractive index 1.97 (at 589 nm, in the basal plane).", "Measured on Pb3(PO4)2 (C2/c): refractive index 1.9232 (single crystal, at 687 nm, along c).", "Measured on Pb3(PO4)2 (hexagonal): refractive index 1.932 (at 589 nm, along c).", "Measured on Pb3(PO4)2 (C2/c): refractive index 1.9702 (single crystal, at 589 nm, in the basal plane).", "Measured on Pb3(PO4)2 (hexagonal): refractive index 1.936 (at 589 nm, along c)."], "ground_state": {"method": "r²SCAN+rVV10", "program": "dft", "energy_above_hull_meV_per_atom": 5, "magnetic_order": "none"}, "notes_on_the_results": {"notes": ["Every transition is moved up by 0.79 eV, which makes the least direct gap 4.78 eV, as in HSE06. The band gap in HSE06 is 4.59 eV, and without phonons nothing is absorbed between the two.", "The transition across r²SCAN+rVV10's least direct gap, at a point near k = (0, 0.45, 0.53), is weak: its Kane energy 2|p|²/m is 0.64 eV, as a mean over polarisations (0.44 across c and 1.0 along c). The first transition at that point whose mean Kane energy is 1 eV or more lies 0.89 eV higher.", "The polarisations' onsets lie close together: their spread, from where one reaches 1 per μm to where all do, is 0.02 eV.", "Up to 12 eV, the mean ε₂, smoothed by 0.1 eV, has a peak of 7.1 at 8.9 eV.", "Spin–orbit coupling, which is left out, narrows the least direct gap by 0.45 eV, and may move the onsets by as much.", "The remaining notes are on the crystal's structure and ground state.", "The crystal's relaxation began in space group C2/m with 13 atoms in the primitive cell, and ended within 0.03 Å of the higher symmetry of space group R-3m.", "The crystal lies 5 meV per atom above another structure of this formula, a measured one (COD 2102242) in space group C2/c."]}, "run_times": {"this_property": ["HSE06 single point with band energies (13 atoms, 30 k-points, bands at 10 k-points): 14 s on 16 vCPUs (AMD EPYC).", "r²SCAN+rVV10 single point with independent-particle optics, 2 runs (13 atoms, 100 k-points): 23 s (1 k-point for the optics, 23 empty bands) and 10 min (39 empty bands, k·p interpolation between the k-points) on 4 vCPUs (AMD EPYC).", "Together these used 46 vCPU-minutes."]}}